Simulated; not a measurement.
{"defect": "Al in place of Si", "place": "2.6 Å into the amorphous Si₃N₄ from interface 1, the metal face, (0001), of Al₀.₂₅Ga₀.₇₅N under Si₃N₄", "stack": "Si₃N₄ on the polar faces of Al₀.₂₅Ga₀.₇₅N", "series": ["Al on the Si site of amorphous Si₃N₄ in a stack of Si₃N₄ on the polar faces of Al₀.₂₅Ga₀.₇₅N, by its depth at interface 1, the metal face, (0001), of Al₀.₂₅Ga₀.₇₅N under Si₃N₄"], "model": "The clean cell has 292 atoms and is 11.5 × 11.5 Å in the plane. It repeats 12 Å of Al₀.₂₅Ga₀.₇₅N and 11 Å of amorphous Si₃N₄, with no vacuum. In the plane the Al₀.₂₅Ga₀.₇₅N has r²SCAN's lattice constant of GaN (a = 3.184 Å). About a quarter of each plane's cations are Al, at random, but its band edges are an ordered alloy's. The film is one small network of about 3.0 g/cm³, which stands in for the glass. 10% of its atoms are H, which its band edges and permittivity leave out. Interface 1 has ten Ga–N and three Al–N bonds to the film. Interface 2 has seven N–Si bonds to the film, with three threefold N atoms left unbonded to it. Both faces' bonding was chosen by counting electrons, to fill every bond and to offset the crystal's polarisation. In r²SCAN the highest filled level, which lies mostly on N in the film, is 0.5 eV over the channel's valence edge. The cell has one twofold N atom, five fourfold N atoms and one fivefold Si atom. The cell has the bonds of a model of Si₃N₄ on the polar faces of GaN. That is one of 48 networks that were annealed by switching bonds under a model of springs, with 21 H atoms on chosen sorts of site. The learned potential PET-MAD relaxed the lowest, and r²SCAN chose among eight for a low energy, a clean gap, a small field in the channel and a usual density. The cell was aged until 47 anneals and pushes with PET-MAD proposed nothing that r²SCAN put 0.01 eV lower. r²SCAN then relaxed its atoms and its period. A real interface has many local structures, and this is only one.", "method": "Plane-wave PAW DFT in our DFT code, with waves that fade out about a cutoff of 510 eV and end at 561, the one k-point (¼, ¼, ¼) and 0.01 eV of Gaussian smearing. The meta-GGA r²SCAN and the screened hybrid HSE06 each relaxed all the atoms, at a fixed lattice. The learned potential PET-MAD, which knows no charge, relaxed 48 starts near this site and proposed 6 forms. Rough neutral single points, and then the relaxed states' orbitals, suggested which charges could be stable with the Fermi level between about 0.4 and 5.1 eV on HSE06's scale below. No charge past ±4 was tried, nor past ±2 in a cell that differs from the clean one only by an O atom or an added H. r²SCAN relaxed the likeliest forms, and some that were built by rule, with the charge +1, 0 or −1. In each charge that it held, it also relaxed any new form among the lowest two that another learned potential found from those forms and 32 or more distortions. That search had two rounds, whose starts and forms are counted together, repeats included. The second had more and other distortions, and handed up to twice as many forms to r²SCAN. HSE06 relaxed the lowest of them and further starts, with the charge +3, +2, +1, 0 or −1. Each charge's lowest state was then solved again, in every functional, with a free spin and a search for lower electronic states. A charge counts only if it stays at the defect. Its periodic images are removed by this study's own solution of Komsa and Pasquarello's model, with a Gaussian charge and a fitted dipole between layers of calculated permittivity, lined up at the far atoms. As a check, HSE06 relaxed each state again in a cell of twice the area, without that search. A layer's band edges are calculated apart, in the same functional on a k-mesh, and lined up by the potential at its inner atoms. They are the bulk material's, and lack a thin layer's confinement, though a monolayer's are those of the lone sheet. A crystal's have r²SCAN's shift from spin–orbit coupling, which nothing else has, and a glass's lie in the tails of its bands. No energy has vibrations or temperature.", "known_errors": "Against 10 measured levels of dangling bonds at Si and SiC under SiO₂, HSE06 was 0.58 eV off on average (28% of the gap). That failed our check, as it did no better between like cases than predicting no change. On Si its +1/0 levels were on average 0.31 eV too low (28%), and its 0/−1 levels 0.13 eV too high (12%). On SiC those of a C adatom over a second-layer C, which may not be the measured centre, were 2.01 eV too high (62%). On the hollow site, which was tried afterwards, its +1/0 level was 0.43 eV too low (13%), and its 0/−1 level 0.92 eV too high (28%). Against 46 measured levels of main-group defects in bulk crystals, placed in the middle of such stacks' channels, HSE06 gave a value for 43, and was 0.13 eV off on average (7% of the gap). That missed our marks, but beat predicting no change between like cases. Against 24 measured levels of transition metals placed likewise, HSE06 was 0.18 eV off on average (13% of the gap). That passed our check. Against 9 measured levels in insulators, which are less surely assigned, HSE06 gave a value for 7, and was 0.54 eV off on average (8% of the insulator's calculated gap), mostly too low. That missed our marks, but beat predicting no change between like cases. Against 36 measured valence offsets at insulators, HSE06 was 0.73 eV off on average (36% of their size), mostly too low. That missed our marks, but beat predicting no change between like cases. HSE06's isotropic hyperfine couplings were a median of 22% from 9 measured ones. That missed our marks, but beat predicting no change between like cases. This stack's HSE06 barrier for holes from Al₀.₂₅Ga₀.₇₅N into amorphous Si₃N₄, at its (0001) face, is 0.83 eV (19% of the latter layer's calculated gap) under one laboratory's measurement. This stack's HSE06 barrier for electrons from Al₀.₂₅Ga₀.₇₅N into amorphous Si₃N₄, at its (0001) face, is 0.70 eV (94%) over one laboratory's measurement. At the nitride's K centre (a dangling bond on Si with three N behind it), HSE06 had the neutral's spin on that Si, as measured, at 6 of 6 sites, and the measured negative U at 2 of 6 sites (with no value at 1). The mean of its two levels was 1.22 eV too low (27% of the gap). This is no independent check. A 4×4 k-mesh moved r²SCAN's formation energies of seven defects by up to 0.03 eV (about 1%) in a stack on Si that is 12 Å wide, and a Si vacancy's by 0.18 eV (about 5%) in one of 11 Å. The search for forms had one round unless the method says two, and it can miss a lower one, above all in a glass. After one round, a harder search put some charge over 0.1 eV lower in r²SCAN in 18 of 70 random defects, by 0.55 eV on average (19% of those formation energies) and up to 1.3. After two, a third round did so in 8 of 50 others, by 0.47 eV on average (23% of those formation energies) and up to 1.0. A state with fewer than two unpaired electrons had our DFT code's light search for lower electronic states, and its standard one lowered none of 180 such states. In 139 defects, VASP's r²SCAN levels on the same structures differed by 0.02 eV on average (0.8% of the first layer's HSE06 gap).", "notes": ["In charge 0 the atoms ended in different forms in HSE06 and r²SCAN, so part of their difference is one of structure.", "In HSE06's charge +2 and +1 the stack's own anions have bonded to each other (N285–N291), which takes two holes. A level that makes such a bond may be the stack's own, and the search reaches it beside only some defects.", "In HSE06's charge +2, +1, 0 and −1 one of the stack's own H atoms has left its bond (Al136–H159 and N155–H156), which makes another defect. Its energy and levels include that reaction.", "A cell of twice the area moves HSE06's energy of charge +2 by -0.27 eV and +1 by -0.32 eV, so the values aren't converged to better than that.", "A level within about 1 eV of an edge of amorphous Si₃N₄ may be that of a carrier which the glass traps by itself, beside the defect.", "In HSE06 the valence band of amorphous Si₃N₄ reaches into the gap of Al₀.₂₅Ga₀.₇₅N, to 0.63 eV, so a level or a Fermi level under that lies in that band."], "conventions": "Edges, levels and orbitals count from each functional's own valence edge of Al₀.₂₅Ga₀.₇₅N, where that layer comes nearest to the defect. A formation energy has the Fermi level there, and exchanges atoms with fcc Al and Si. A solid element has its r²SCAN structure, a dense k-mesh, and no spin unless it's Cr, Mn, Fe, Co or Ni. A hybrid's energy for a metal is a doubtful zero, as the program often warned there of an unstable state, and its search lowered Co and Ni by 0.1 to 0.3 eV an atom. Atoms keep their numbers in the clean stack. The near atoms' places count from the defect's centre, with z across the layers. Each is at its periodic image nearest that, so a bond may cross the cell's edge. An IAO charge is an atom's charge in our DFT code's intrinsic atomic orbitals. A distortion includes any shift of whole layers against each other, which so small a cell can exaggerate.", "the_site_in_the_clean_stack_in_HSE06": {"atoms": [{"atom": "Si229", "bonds_angstrom": ["N 1.652", "N 1.704", "N 1.755", "N 1.780"], "bond_angles_degrees": [89.8, 92.4, 98.7, 118.8, 122.6, 126.6], "iao_charge": 1.46}]}, "band_edges_eV": {"HSE06": {"Al₀.₂₅Ga₀.₇₅N": {"valence": 0.0, "conduction": 3.72}, "amorphous Si₃N₄": {"valence": 0.63, "conduction": 5.07}}, "HISS": {"Al₀.₂₅Ga₀.₇₅N": {"valence": 0.0, "conduction": 4.6}, "amorphous Si₃N₄": {"valence": 0.57, "conduction": 5.84}}, "TASK": {"Al₀.₂₅Ga₀.₇₅N": {"valence": 0.0, "conduction": 3.68}, "amorphous Si₃N₄": {"valence": 0.71, "conduction": 5.22}}, "r²SCAN": {"Al₀.₂₅Ga₀.₇₅N": {"valence": 0.0, "conduction": 2.9}, "amorphous Si₃N₄": {"valence": 0.7, "conduction": 4.25}}, "G₀W₀ from HSE06, in the bulk crystal, on HSE06's scale, with no like correction to the defect's levels": {"known_error": "G₀W₀'s edges aren't shown to be better than the hybrids'. It has no vertex terms or vibrations, its gap of Si is 1.41 eV, or 26% over the 1.12 measured at room temperature, and a start from r²SCAN made seven crystals' gaps 6 to 15% narrower.", "Al₀.₂₅Ga₀.₇₅N": {"valence": -0.83, "conduction": 3.66}}}, "lowest held charges as the Fermi level rises through the gap of Al₀.₂₅Ga₀.₇₅N": {"HSE06": ["+2", "+1", "−1"], "HISS": ["+2", "+1", "−1"], "TASK": ["+2", "−1"]}, "charge_transition_levels": [{"charges": "+2/+1", "eV": {"HSE06": 1.07, "HISS": 1.33, "TASK": 0.65}, "against Al₀.₂₅Ga₀.₇₅N": {"in the gap": ["HSE06", "HISS", "TASK"]}, "in_HSE06": {"both_charges_can_be_the_lowest": true, "mass_weighted_distortion_angstrom_root_u": 2.0, "from the edges of Al₀.₂₅Ga₀.₇₅N, eV": {"over_valence": 1.07, "under_conduction": 2.65}, "from the edges of amorphous Si₃N₄, eV": {"over_valence": 0.44, "under_conduction": 4.01}, "at the fixed atoms of charge +2": {"vertical_level_eV": 1.97, "relaxation_energy_eV": 0.91}, "at the fixed atoms of charge +1": {"vertical_level_eV": 0.35, "relaxation_energy_eV": 0.72}, "eV in a cell of twice the area": 1.02}}, {"charges": "+1/0", "eV": {"HSE06": 1.35, "HISS": 1.93, "TASK": 0.38}, "against Al₀.₂₅Ga₀.₇₅N": {"in the gap": ["HSE06", "HISS", "TASK"]}, "in_HSE06": {"both_charges_can_be_the_lowest": false, "note": "The two charges differ in their bonds, so the distortion and any relaxation energy include that rebonding, which may have a barrier.", "from the edges of Al₀.₂₅Ga₀.₇₅N, eV": {"over_valence": 1.35, "under_conduction": 2.37}, "from the edges of amorphous Si₃N₄, eV": {"over_valence": 0.72, "under_conduction": 3.72}, "eV in a cell of twice the area": 1.68}}, {"charges": "+1/−1", "eV": {"HSE06": 1.15, "HISS": 1.61, "TASK": 0.43}, "against Al₀.₂₅Ga₀.₇₅N": {"in the gap": ["HSE06", "HISS", "TASK"]}, "in_HSE06": {"both_charges_can_be_the_lowest": true, "note": "The two charges differ in their bonds, so the distortion and any relaxation energy include that rebonding, which may have a barrier.", "from the edges of Al₀.₂₅Ga₀.₇₅N, eV": {"over_valence": 1.15, "under_conduction": 2.57}, "from the edges of amorphous Si₃N₄, eV": {"over_valence": 0.52, "under_conduction": 3.92}, "eV in a cell of twice the area": 1.31}}, {"charges": "0/−1", "eV": {"HSE06": 0.95, "HISS": 1.3, "TASK": 0.49, "r²SCAN": 0.47}, "against Al₀.₂₅Ga₀.₇₅N": {"in the gap": ["HSE06", "HISS", "TASK", "r²SCAN"]}, "in_HSE06": {"both_charges_can_be_the_lowest": false, "mass_weighted_distortion_angstrom_root_u": 1.7, "from the edges of Al₀.₂₅Ga₀.₇₅N, eV": {"over_valence": 0.95, "under_conduction": 2.77}, "from the edges of amorphous Si₃N₄, eV": {"over_valence": 0.32, "under_conduction": 4.12}, "at the fixed atoms of charge 0": {"vertical_level_eV": 1.89, "relaxation_energy_eV": 0.94}, "eV in a cell of twice the area": 0.93}}], "U = E(q+1) + E(q−1) − 2E(q), in eV, by q": {"+1": {"HSE06": 0.28, "HISS": 0.6, "TASK": -0.27}, "0": {"HSE06": -0.4, "HISS": -0.63, "TASK": 0.12}}, "charge_states": [{"charge": "+2", "formation_energy_eV": {"HSE06": -0.67, "HISS": -1.48}, "in_HSE06": {"net_spin_moment_mu_B": 1, "atoms": [{"atom": "Al293", "bonds_angstrom": {"H159": 1.688, "N240": 1.759, "N242": 1.864, "N291": 1.88}, "bond_angles_degrees": [89.7, 95.5, 106.2, 112.4, 124.8, 128.0], "iao_charge": 0.99}, {"atom": "N291", "bonds_angstrom": {"N285": 1.358, "Si203": 1.728, "Al293": 1.88}, "bond_angles_degrees": [112.1, 114.2, 133.0], "iao_charge": -0.49, "iao_charge_in_the_clean_stack": -1.12}, {"atom": "Al136", "bonds_angstrom": {"N121": 1.844, "N129": 1.851, "N122": 1.864}, "bond_angles_degrees": [113.1, 117.0, 120.5], "iao_charge": 1.1, "iao_charge_in_the_clean_stack": 0.92}, {"atom": "H159", "bonds_angstrom": {"Al293": 1.688}, "iao_charge": -0.26, "iao_charge_in_the_clean_stack": -0.27}, {"atom": "Si194", "bonds_angstrom": {"N280": 1.602, "N277": 1.66, "N242": 1.662}, "bond_angles_degrees": [100.8, 120.7, 138.6], "iao_charge": 1.49, "iao_charge_in_the_clean_stack": 1.47}], "new_bonds_angstrom": {"H159–Al293": 1.69, "N240–Al293": 1.76, "N242–Al293": 1.86, "N285–N291": 1.36, "N291–Al293": 1.88}, "broken_bonds_angstrom": {"Al136–H159": 2.16, "Si194–N291": 3.21}, "largest_move_of_a_host_atom_angstrom": {"within 5 Å": 1.26, "beyond": 0.56}, "hirshfeld_spins": {"N291": 0.46, "N285": 0.2, "N240": 0.08}, "hyperfine_couplings_MHz": [{"atom": "N291", "isotope": "N-14", "isotropic": 29.4, "principal_values": [-0.6, 0.4, 88.5]}, {"atom": "Al293", "isotope": "Al-27", "isotropic": -28.3, "principal_values": [-30.1, -29.2, -25.6]}, {"atom": "N285", "isotope": "N-14", "isotropic": 5.6, "principal_values": [-6.3, -6.1, 29.2]}, {"atom": "N240", "isotope": "N-14", "isotropic": 8.6, "principal_values": [3.7, 4.0, 18.3]}], "localised_orbitals": [{"eV": 1.61, "spin": "down", "filling": 0.0, "share_on_the_near_atoms": 0.79, "largest_shares": {"N291": 0.43, "N285": 0.18, "N240": 0.07}}], "included_correction_for_periodic_images_eV": 0.43, "near_atoms_angstrom": {"Al293": [-0.35, 0.51, -0.48], "N291": [0.82, 0.7, 0.98], "N240": [0.59, -0.72, -1.3], "N242": [-1.77, 0.26, 0.71], "N285": [0.56, -0.19, 1.97], "H159": [-0.82, 1.76, -1.51], "Si197": [-1.14, -0.33, 2.21], "Si218": [1.43, -2.11, -0.67], "Si203": [2.0, 1.89, 1.39], "Si194": [-2.19, 1.6, 1.6], "N269": [1.84, -2.37, 1.08], "H156": [-3.1, 0.39, -0.64], "Ga142": [0.08, -0.56, -3.2], "Si205": [1.72, -1.33, 2.57], "H160": [2.34, 1.94, -1.66], "H186": [-0.96, 3.32, -0.56], "N277": [-1.55, 1.2, 3.08], "N121": [0.39, 1.28, -3.91], "N280": [-3.01, 2.8, 0.94], "Al136": [-0.92, 2.52, -3.53], "N129": [-2.7, 2.13, -3.87], "N122": [-0.5, 4.31, -3.79]}}, "change of HSE06's formation energy in a cell of twice the area, eV": -0.27}, {"charge": "+1", "formation_energy_eV": {"HSE06": 0.39, "HISS": -0.15}, "in_HSE06": {"net_spin_moment_mu_B": 0, "atoms": [{"atom": "Al293", "bonds_angstrom": {"N240": 1.756, "H159": 1.79, "N291": 1.801, "N242": 1.889}, "bond_angles_degrees": [92.5, 101.6, 102.5, 108.5, 126.8, 126.9], "iao_charge": 1.02}, {"atom": "Al136", "bonds_angstrom": {"N121": 1.849, "N129": 1.865, "N122": 1.884}, "bond_angles_degrees": [110.7, 115.3, 118.6], "iao_charge": 1.07, "iao_charge_in_the_clean_stack": 0.92}, {"atom": "H159", "bonds_angstrom": {"Al293": 1.79}, "iao_charge": -0.27, "iao_charge_in_the_clean_stack": -0.27}, {"atom": "Si194", "bonds_angstrom": {"N280": 1.603, "N277": 1.653, "N242": 1.654}, "bond_angles_degrees": [102.3, 122.4, 135.2], "iao_charge": 1.49, "iao_charge_in_the_clean_stack": 1.47}, {"atom": "N291", "bonds_angstrom": {"N285": 1.444, "Si203": 1.669, "Al293": 1.801}, "bond_angles_degrees": [110.5, 114.2, 131.4], "iao_charge": -0.78, "iao_charge_in_the_clean_stack": -1.12}], "new_bonds_angstrom": {"H159–Al293": 1.79, "N240–Al293": 1.76, "N242–Al293": 1.89, "N285–N291": 1.44, "N291–Al293": 1.8}, "broken_bonds_angstrom": {"Al136–H159": 2.02, "Si194–N291": 3.26}, "largest_move_of_a_host_atom_angstrom": {"within 5 Å": 1.34, "beyond": 0.6}, "localised_orbitals": [{"eV": 0.62, "spin": "both", "filling": 1.0, "share_on_the_near_atoms": 0.68, "largest_shares": {"N291": 0.33, "N240": 0.14, "N285": 0.12, "N181": 0.06}}], "included_correction_for_periodic_images_eV": 0.11, "near_atoms_angstrom": {"Al293": [-0.22, 0.47, -0.44], "N291": [0.92, 0.64, 0.95], "N240": [0.57, -0.77, -1.39], "N242": [-1.71, 0.25, 0.7], "N285": [0.57, -0.16, 2.09], "H159": [-0.77, 1.77, -1.55], "Si197": [-1.09, -0.29, 2.25], "Si218": [1.42, -2.12, -0.69], "Si203": [1.94, 1.88, 1.39], "Si194": [-2.14, 1.6, 1.56], "H156": [-3.08, 0.39, -0.64], "N269": [1.85, -2.37, 1.05], "Ga142": [0.06, -0.59, -3.23], "Si205": [1.7, -1.32, 2.54], "H160": [2.22, 1.91, -1.67], "H186": [-0.94, 3.31, -0.54], "N277": [-1.58, 1.24, 3.08], "N121": [0.37, 1.26, -3.94], "N280": [-2.97, 2.8, 0.92], "Al136": [-0.92, 2.48, -3.44], "N129": [-2.7, 2.12, -3.87], "N122": [-0.5, 4.28, -3.78]}}, "change of HSE06's formation energy in a cell of twice the area, eV": -0.32}, {"charge": "0", "formation_energy_eV": {"HSE06": 1.74, "HISS": 1.77, "r²SCAN": 1.53}, "in_HSE06": {"net_spin_moment_mu_B": 1, "atoms": [{"atom": "Al293", "bonds_angstrom": {"N240": 1.719, "N291": 1.834, "N242": 1.876, "N285": 1.917}, "bond_angles_degrees": [82.2, 83.9, 85.7, 121.1, 130.7, 135.1], "iao_charge": 1.12}, {"atom": "N291", "bonds_angstrom": {"Si203": 1.761, "Si194": 1.802, "Al293": 1.834}, "bond_angles_degrees": [92.6, 111.9, 133.8], "iao_charge": -0.83, "iao_charge_in_the_clean_stack": -1.12}, {"atom": "N155", "bonds_angstrom": {"Si215": 1.729, "Si231": 1.788, "Ga150": 2.023}, "bond_angles_degrees": [86.3, 126.5, 129.4], "iao_charge": -1.04, "iao_charge_in_the_clean_stack": -0.91}, {"atom": "H156", "bonds_angstrom": {"N242": 1.018}, "iao_charge": 0.33, "iao_charge_in_the_clean_stack": 0.32}], "new_bonds_angstrom": {"H156–N242": 1.02, "N240–Al293": 1.72, "N242–Al293": 1.88, "N285–Al293": 1.92, "N291–Al293": 1.83}, "broken_bonds_angstrom": {"N155–H156": 2.11}, "largest_move_of_a_host_atom_angstrom": {"within 5 Å": 0.99, "beyond": 0.08}, "hirshfeld_spins": {"N291": 0.56, "N285": 0.15}, "hyperfine_couplings_MHz": [{"atom": "N291", "isotope": "N-14", "isotropic": 32.4, "principal_values": [-1.1, -0.4, 98.5]}, {"atom": "N285", "isotope": "N-14", "isotropic": 30.4, "principal_values": [21.3, 21.6, 48.2]}, {"atom": "Al293", "isotope": "Al-27", "isotropic": -21.9, "principal_values": [-24.2, -23.4, -18.1]}, {"atom": "Si194", "isotope": "Si-29", "isotropic": 19.8, "principal_values": [17.1, 20.2, 22.0]}], "localised_orbitals": [{"eV": 1.56, "spin": "down", "filling": 0.0, "share_on_the_near_atoms": 0.81, "largest_shares": {"N291": 0.52, "N285": 0.14}}], "included_correction_for_periodic_images_eV": -0.01, "near_atoms_angstrom": {"Al293": [0.0, 0.0, 0.0], "N240": [0.77, -0.8, -1.31], "N291": [0.16, 1.72, 0.61], "N242": [-1.75, 0.08, 0.66], "N285": [0.45, -0.41, 1.82], "Si197": [-1.18, -0.38, 2.27], "Si194": [-1.5, 1.72, 1.3], "H156": [-2.64, -0.11, 0.2], "Si218": [1.52, -2.25, -0.69], "Si203": [1.76, 2.03, 1.29], "H159": [-0.95, 2.26, -1.69], "Ga142": [0.08, -0.54, -3.15], "Si205": [1.64, -1.38, 2.48], "N269": [1.9, -2.49, 1.05], "H160": [2.29, 1.96, -1.66], "N277": [-1.47, 1.2, 2.97], "H186": [-0.9, 3.5, -0.66], "N155": [-3.84, 0.9, -1.21], "Ga150": [-3.24, 0.41, -3.08], "Si231": [-3.96, 2.51, -0.44], "Si215": [-5.39, 0.57, -0.51]}}, "change of HSE06's formation energy in a cell of twice the area, eV": 0.02, "higher_forms_without_the_electronic_search": {"HSE06": [{"eV_higher": 0.07, "net_spin_moment_mu_B": 1, "new_bonds_angstrom": {"N240–Al293": 1.73, "N242–Al293": 1.85, "N285–Al293": 1.93, "N291–Al293": 1.85}}]}}, {"charge": "−1", "formation_energy_eV": {"HSE06": 2.69, "HISS": 3.07, "r²SCAN": 2.0}, "in_HSE06": {"net_spin_moment_mu_B": 0, "atoms": [{"atom": "Al293", "bonds_angstrom": {"N240": 1.737, "N291": 1.796, "N242": 1.895, "N285": 1.907}, "bond_angles_degrees": [84.0, 87.2, 92.7, 121.6, 128.9, 129.2], "iao_charge": 1.11}, {"atom": "N155", "bonds_angstrom": {"Si215": 1.728, "Si231": 1.792, "Ga150": 2.007}, "bond_angles_degrees": [86.4, 127.1, 129.6], "iao_charge": -1.03, "iao_charge_in_the_clean_stack": -0.91}, {"atom": "H156", "bonds_angstrom": {"N242": 1.014}, "iao_charge": 0.33, "iao_charge_in_the_clean_stack": 0.32}], "new_bonds_angstrom": {"H156–N242": 1.01, "N240–Al293": 1.74, "N242–Al293": 1.89, "N285–Al293": 1.91, "N291–Al293": 1.8}, "broken_bonds_angstrom": {"N155–H156": 2.14}, "largest_move_of_a_host_atom_angstrom": {"within 5 Å": 1.01, "beyond": 0.07}, "included_correction_for_periodic_images_eV": 0.1, "near_atoms_angstrom": {"Al293": [0.09, 0.02, 0.08], "N240": [0.79, -0.81, -1.28], "N291": [0.16, 1.76, 0.51], "N242": [-1.72, 0.05, 0.65], "N285": [0.43, -0.54, 1.87], "Si194": [-1.41, 1.71, 1.22], "Si197": [-1.18, -0.4, 2.26], "H156": [-2.59, -0.14, 0.17], "Si218": [1.52, -2.26, -0.68], "Si203": [1.67, 2.06, 1.23], "H159": [-1.04, 2.36, -1.72], "Ga142": [0.08, -0.53, -3.1], "Si205": [1.64, -1.43, 2.5], "N269": [1.93, -2.54, 1.04], "H160": [2.29, 1.97, -1.66], "N277": [-1.46, 1.19, 2.94], "H186": [-0.87, 3.52, -0.63], "N155": [-3.84, 0.91, -1.21], "Ga150": [-3.24, 0.43, -3.07], "Si231": [-3.94, 2.51, -0.43], "Si215": [-5.38, 0.58, -0.5]}}, "change of HSE06's formation energy in a cell of twice the area, eV": -0.01, "higher_forms_without_the_electronic_search": {"r²SCAN": [{"eV_higher": 0.38, "net_spin_moment_mu_B": 0, "new_bonds_angstrom": {"N240–Al293": 1.75, "N242–Al293": 1.88, "N285–Al293": 1.92, "N291–Al293": 1.81}}, {"eV_higher": 1.26, "net_spin_moment_mu_B": 0, "new_bonds_angstrom": {"H159–Si194": 1.71, "N240–Al293": 1.75, "N242–Al293": 1.9, "N285–Al293": 1.82, "N291–Al293": 1.84}, "broken_bonds_angstrom": {"Si194–N277": 3.19}}]}}], "to_add_to_HSE06's_formation_energies_eV": {"with Si from amorphous Si₃N₄ that is in equilibrium with the element N": -2.1}, "HSE06's levels beyond that range, without the electronic search, eV": {"+3/+2": -0.1}, "agreement_of_the_functionals": {"formation_energies_of_one_sign": "3 of 4"}, "run_times": ["r²SCAN relaxation in our DFT code (292 atoms): 58 s on 16 vCPUs (AMD EPYC).", "search of the defect's forms with the learned potential PET-MAD, 2 runs (292 atoms): 350 to 534 s each on 16 vCPUs (AMD EPYC).", "r²SCAN single point with a search for lower states in our DFT code (292 atoms): 137 s on 16 vCPUs (AMD EPYC).", "r²SCAN rough single points on the proposed forms in our DFT code (292 atoms): 164 s on 16 vCPUs (Intel Xeon).", "r²SCAN relaxation in our DFT code, 14 runs (292 atoms): 12 to 55 s each on one H100.", "relaxations with a learned potential, and not DFT, 4 runs (292 atoms): 9 to 18 s each on one shared H100.", "r²SCAN single point with a search for lower states in our DFT code, 3 runs (292 atoms): 12 to 16 s each on one H100.", "HSE06 relaxation in our DFT code (292 atoms): 342 s on 16 vCPUs (AMD EPYC).", "HSE06 single point with a search for lower states in our DFT code (292 atoms): 37 s on one H200.", "HSE06 relaxation in our DFT code, 10 runs (292 to 584 atoms): 28 to 101 s each on one H100.", "HSE06 single point with a search for lower states in our DFT code, 7 runs (292 atoms): 36 to 127 s each on one H100.", "HISS single point with a search for lower states in our DFT code, 4 runs (292 atoms): 52 to 83 s each on one H100.", "HISS single point with a search for lower states in our DFT code (292 atoms): 59 s on one H200.", "TASK single point with a search for lower states in our DFT code, 4 runs (292 atoms): 13 to 18 s each on one H100.", "TASK single point with a search for lower states in our DFT code (292 atoms): 134 s on 16 vCPUs (AMD EPYC).", "HSE06 relaxation in our DFT code (584 atoms): 32 s on one H200."]}